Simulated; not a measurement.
{"formula": "C11H18O3S2", "space_group": "C2", "property": "band gap under pressure", "method": {"name": "r²SCAN+rVV10, from cells of slightly less and more volume with the shape and atoms relaxed, at 0 K", "program": "dft", "known_error": "In our tests of r²SCAN on nine mostly stiff crystals without moments, the gap's dE/d ln V was on average 1.0 eV from the measured one and its dE/dP 7 meV per GPa, though a soft crystal's error per GPa can be many times that."}, "notes": ["Its molecules, chains or layers are only weakly bound to one another, so the modulus, and any slope per GPa, is rough.", "The remaining notes are on the crystal's structure and ground state.", "In a crystal of molecules, the gap in r²SCAN+rVV10 was typically 35 to 45% narrower than by G₀W₀ in our tests."], "caution": "Some of these results are doubtful; see the notes after them.", "structure": {"cell": {"a": 13.811, "b": 7.837, "c": 11.33, "beta": 102.34}, "sites": [["C", "4c", 0.0166, 0, 0.3243], ["C", "4c", 0.0348, 0.4856, 0.6509], ["C", "4c", 0.0827, 0.5934, 0.2454], ["C", "4c", 0.1075, 0.0552, 0.4172], ["C", "4c", 0.1165, 0.3505, 0.0606], ["C", "4c", 0.1342, 0.7607, 0.2245], ["C", "4c", 0.1767, 0.9078, 0.4625], ["C", "4c", 0.1788, 0.7334, 0.1129], ["C", "4c", 0.1958, 0.42, 0.1635], ["C", "4c", 0.2313, 0.774, 0.7975], ["C", "4c", 0.2467, 0.5782, 0.128], ["H", "4c", 0.0031, 0.3606, 0.6226], ["H", "4c", 0.0233, 0.8993, 0.6394], ["H", "4c", 0.0339, 0.1073, 0.7022], ["H", "4c", 0.0243, 0.5679, 0.1638], ["H", "4c", 0.0756, 0.5319, 0.585], ["H", "4c", 0.085, 0.4751, 0.7393], ["H", "4c", 0.0623, 0.2663, 0.0911], ["H", "4c", 0.083, 0.1092, 0.4953], ["H", "4c", 0.1172, 0.7162, 0.0346], ["H", "4c", 0.1379, 0.8062, 0.4995], ["H", "4c", 0.1469, 0.1565, 0.3807], ["H", "4c", 0.1807, 0.8107, 0.7137], ["H", "4c", 0.1866, 0.1024, 0.8026], ["H", "4c", 0.1881, 0.7504, 0.8659], ["H", "4c", 0.2192, 0.8477, 0.0969], ["H", "4c", 0.2388, 0.951, 0.533], ["H", "4c", 0.2295, 0.0528, 0.9563], ["H", "4c", 0.2307, 0.1568, 0.2185], ["O", "4c", 0.0417, 0.6071, 0.3457], ["O", "4c", 0.1133, 0.3774, 0.9546], ["O", "4c", 0.1505, 0.4534, 0.2642], ["S", "4c", 0.0426, 0.9299, 0.1816], ["S", "4c", 0.2362, 0.8175, 0.3487]], "relaxed_in": "r²SCAN+rVV10", "starting_structure": "a measured one from the Crystallography Open Database"}, "values": {"gap_slope_with_pressure_meV_per_GPa": -15.9, "gap_slope_with_log_volume_eV": 0.18, "least_direct_gap_slope_with_log_volume_eV": 0.16, "hydrostatic_bulk_modulus_GPa": 11.2}, "ground_state": {"method": "r²SCAN+rVV10", "program": "dft", "energy_above_hull_meV_per_atom": 164, "band_gap_eV": 3.09, "magnetic_order": "none"}, "notes_on_the_results": {"notes": ["With 2% less and more volume (steps of 0.02 in ln V), and the shape and atoms relaxed, the pressure changes by +0.25 and −0.20 GPa, which is a bulk modulus of 11.2 GPa. Each 1% of volume changes a by 0.29%, b by 0.30% and c by 0.40%, and the angles too.", "The r²SCAN+rVV10 gap changes by −3 meV when squeezed and by +4 meV when stretched, so dE/d ln V is 0.18 eV and dE/dP is −15.9 meV per GPa.", "The gap stays direct, so the least direct gap has nearly the same slope.", "A slope of under 1 eV in the volume is within the method's error, so even its sign is unsure."]}, "run_times": {"this_property": ["r²SCAN+rVV10 relaxation in a fixed cell, 9 runs (68 atoms, 72 k-points): from 34 s (1 step) to 3.5 min (11 steps) on 16 vCPUs (Intel Xeon), summing to 16 min.", "r²SCAN+rVV10 single point with band energies, 3 runs (68 atoms, 18 k-points, bands at 31 k-points): 23 to 36 s each on 16 vCPUs (Intel Xeon), summing to 92 s.", "Together these used 4.7 vCPU-hours."]}}